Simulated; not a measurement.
{"formula": "CaPt4Al6", "space_group": "P-6m2", "property": "relaxed structure and formation energy", "method": {"name": "r²SCAN", "program": "our DFT code", "known_error": "On alloys and other crystals with few anions or none in our tests, it missed measured formation enthalpies by 0.05 eV per atom and volumes by 1.5% on average. Its competing phases and elements may have used any of our builds. Put on one zero, their energies agreed within 0.13 meV per atom in nine of ten, but about one magnetic run in fifty ended in another state."}, "notes": ["A learned potential took the relaxation's first steps, and DFT finished it. No distortion of lower symmetry was looked for, except any that an order of spins or orbitals brings, so the crystal may be unstable against one.", "The values with spin–orbit coupling rest on a further run, with no atom moved. All the others leave it out. In our tests on six compounds, our DFT code and VASP differed by 0.01 eV per atom on average in the coupling's effect on the formation energy.", "The hull is built from a list of measured and predicted phases of these elements, in the same method. Most of those were relaxed by a learned potential and then loosely by DFT, which in a few left the potential's cell as it was.", "In our tests the cohesive energies of 22 transition metals missed by 0.4 eV per atom on average, and a compound carries its elements' errors in proportion.", "The states at the Fermi level are averaged over about 0.1 eV.", "A label such as Pt1 counts that element's sites, in the structure's order.", "The formation energy is relative to fcc Ca, fcc Pt and fcc Al.", "Our list of phases has no other structure of this formula, so none was compared."], "structure": {"cell": {"a": 7.273, "c": 4.016}, "sites": [["Ca", "1a", 0, 0, 0], ["Pt", "1c", "1/3", "2/3", 0], ["Pt", "3k", 0.7984, 0.2016, 0.5], ["Al", "3j", 0.5335, 0.4665, 0], ["Al", "3k", 0.1992, 0.8008, 0.5]], "relaxed_in": "r²SCAN", "before_relaxation": {"source": "a guess, made by putting other elements into another crystal's structure, and relaxing or resizing it with learned potentials", "space_group": "P-6m2", "cell": {"a": 7.357, "c": 3.952}, "sites": [["Ca", "1a", 0, 0, 0], ["Pt", "1c", "1/3", "2/3", 0], ["Pt", "3k", 0.7984, 0.2016, 0.5], ["Al", "3j", 0.5321, 0.4679, 0], ["Al", "3k", 0.1977, 0.8023, 0.5]]}}, "values": {"formation_energy_eV_per_atom": -1.033, "energy_above_hull_meV_per_atom": 28, "cohesive_energy_eV_per_atom": 5.25, "band_gap_eV": 0.0, "states_at_fermi_level_per_eV_per_atom": 0.41, "unenhanced_sommerfeld_coefficient_mJ_per_K2_per_mol_of_atoms": 0.97, "density_g_per_cm3": 8.87, "volume_Å3_per_atom": 16.72, "magnetic_order": "none", "formation_energy_with_spin_orbit_eV_per_atom": -1.019, "band_gap_with_spin_orbit_eV": 0.0, "states_at_fermi_level_with_spin_orbit_per_eV_per_atom": 0.39, "dimensions_of_bonding": 3, "is_polar": false, "nearest_neighbours_Å": {"Pt–Al": 2.52, "Ca–Al": 3.21}, "neighbours": {"Ca": "12 Al (6 at 3.21 and 6 at 3.66 Å) and 6 Pt at 3.24 Å", "Pt1": "9 Al (3 at 2.52 and 6 at 2.62 Å) [tricapped trigonal prism]", "Pt2": "6 Al (2 at 2.52 and 4 at 2.61 Å), 2 Pt at 2.87 Å and 2 Ca at 3.24 Å", "Al1": "5 Pt (1 at 2.52 and 4 at 2.61 Å), 6 Al (2 at 2.90 and 4 at 3.00 Å) and 2 Ca at 3.66 Å", "Al2": "4 Pt (2 at 2.52 and 2 at 2.62 Å), 6 Al (2 at 2.93 and 4 at 3.00 Å) and 2 Ca at 3.21 Å"}, "lowest_mixture_of_other_formulas": [{"formula": "CaPt3Al5", "space_group": "Pnma", "share_of_atoms": 0.545, "formation_energy_eV_per_atom": -1.036, "structure_is_by_analogy": true}, {"formula": "Pt2Al3", "space_group": "P-3m1", "share_of_atoms": 0.303, "formation_energy_eV_per_atom": -1.083, "structure_is_from": "the Materials Project"}, {"formula": "CaPt2Al2", "space_group": "I4/mmm", "share_of_atoms": 0.151, "formation_energy_eV_per_atom": -1.108, "structure_is_from": "OQMD"}], "energy_above_that_mixture_meV_per_atom": 28}, "notes_on_the_results": {"notes": ["The relaxed crystal is itself among the listed phases, one built by analogy with a form of CaPt₄Ga₆.", "No lower state came from starting with parallel or opposed spins."]}, "run_times": {"relaxation_and_ground_state": ["The learned potential PET-MAD, first guess at the structure, which DFT may not use (11 atoms): 8 s on 4 vCPUs (Intel Xeon).", "Our DFT code, r²SCAN single point, 12 runs (11 atoms): from 10 s (225 k-points, light settings) to 31 s (225 k-points, spin-polarised, light settings) on 4 vCPUs (AMD EPYC), summing to 3.5 min.", "Our DFT code, r²SCAN single point, 3 runs (22 atoms, spin-polarised, light settings): from 13 s (5×5×5 k-mesh) to 22 s (180 k-points) on 16 vCPUs (AMD EPYC), summing to 52 s.", "Our DFT code, r²SCAN relaxation (11 atoms, 250 k-points, 6 steps): 7 s on 16 vCPUs (AMD EPYC).", "Our DFT code, r²SCAN single point with band energies (11 atoms, 360 k-points, bands at 120 k-points): 12 s on 16 vCPUs (AMD EPYC).", "Our DFT code, r²SCAN single point with density of states (11 atoms, 112 k-points, 896-point k-mesh for the density of states): 21 s on 4 vCPUs (AMD EPYC).", "Our DFT code, r²SCAN+SOC single point with density of states (11 atoms, 112 k-points, 896-point k-mesh for the density of states): 23 s on 16 vCPUs (AMD EPYC).", "Together these used 41 vCPU-minutes."]}}